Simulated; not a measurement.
{"formula": "Hg2BrCl", "space_group": "I4mm", "property": "electric field gradients and quadrupole couplings", "method": {"name": "r²SCAN+rVV10", "program": "dft", "known_error": "These runs use's own PAW data, which differ from the ground state's."}, "notes": ["The gradients are for atoms at rest. Vzz is the tensor's principal value of largest size. A coupling is the size of eQVzz/h, for the isotope's tabulated quadrupole moment Q (Stone, IAEA, INDC(NDS)-0833, 2021). A site's number counts its element's sites in the structure's order.", "Spin–orbit coupling is left out, which can move the gradients at and beside Hg. In our tests it moved some heavy elements' by next to nothing, and Bi's in Bi₂Se₃ by over half.", "The remaining notes are on the crystal's structure and ground state.", "In a crystal of molecules, the gap in r²SCAN+rVV10 was typically 35 to 45% narrower than by G₀W₀ in our tests."], "structure": {"cell": {"a": 4.522, "c": 11.117}, "sites": [["Hg", "2a", 0, 0, 0], ["Hg", "2a", 0, 0, 0.231], ["Br", "2a", 0, 0, 0.4624], ["Cl", "2a", 0, 0, 0.7786]], "relaxed_in": "r²SCAN+rVV10", "starting_structure": "a calculated one from the Open Quantum Materials Database"}, "values": {"sites": {"Hg1": {"Vzz_1e21_V_per_m2": -49.6, "asymmetry": 0.0, "Vzz_axis": "along c (along its bonds to Cl and Hg)", "isotope": "201Hg", "quadrupole_coupling_size_MHz": 464, "highest_NQR_line_MHz": 232}, "Hg2": {"Vzz_1e21_V_per_m2": -51.8, "asymmetry": 0.0, "Vzz_axis": "along c (along its bonds to Br and Hg)", "isotope": "201Hg", "quadrupole_coupling_size_MHz": 485, "highest_NQR_line_MHz": 243}, "Br": {"Vzz_1e21_V_per_m2": 24.6, "asymmetry": 0.0, "isotope": "79Br", "quadrupole_coupling_size_MHz": 184, "highest_NQR_line_MHz": 91.8}, "Cl": {"Vzz_1e21_V_per_m2": 12.8, "asymmetry": 0.0, "isotope": "35Cl", "quadrupole_coupling_size_MHz": 25.3, "highest_NQR_line_MHz": 12.7}}}, "ground_state": {"method": "r²SCAN+rVV10", "program": "dft", "energy_above_hull_meV_per_atom": 3, "magnetic_order": "none"}, "notes_on_the_results": {"notes": ["We haven't compared a gradient at Hg1 and Hg2 with measurement, so the known error doesn't cover it."]}, "run_times": {"this_property": ["r²SCAN+rVV10 single point with electric field gradients (4 atoms, 400 k-points): 10 s on 4 vCPUs (Intel Xeon)."]}}